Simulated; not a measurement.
{"formula": "Sc3TiPt4", "space_group": "I4/mmm", "property": "Bader charges", "method": {"name": "r²SCAN, with Bader's analysis of the density", "program": "our DFT code", "known_error": "In our tests on over 100 crystals, our DFT code's and VASP's mean charges of an element differed by 0.01 e in the median, and by about 0.3 e at most, in perchlorates, where our DFT code's match a calculation with all the electrons."}, "notes": ["A Bader charge is not an oxidation state: in a salt it's usually smaller, and in an alloy it also counts how the atoms share the space.", "Our own script averages the atoms' charges, and gives any maximum of the density on a bond between two like atoms of a non-metal or metalloid to those atoms.", "Electrons between the atoms, as in an electride, count as an atom's unless the density has a maximum there.", "The values leave out spin–orbit coupling."], "values": {"mean_charges_e": {"Sc": 1.68, "Ti": 1.58, "Pt": -1.65}, "mean_basin_volumes_Å3": {"Sc": 10.0, "Ti": 9.8, "Pt": 24.6}}, "structure": {"cell": {"a": 4.614, "c": 12.973}, "sites": [["Sc", "2a", 0, 0, 0], ["Sc", "4e", 0, 0, 0.2514], ["Ti", "2b", 0, 0, 0.5], ["Pt", "8g", 0, 0.5, 0.1186]], "relaxed_in": "r²SCAN", "starting_structure": "a calculated one from the Alexandria database"}, "ground_state": {"method": "r²SCAN", "program": "our DFT code", "energy_above_hull_meV_per_atom": 79, "magnetic_order": "none"}, "run_times": {"this_property": ["Our DFT code, r²SCAN single point with Bader charges (8 atoms, 800 k-points): 25 s on 4 vCPUs (AMD EPYC)."]}}